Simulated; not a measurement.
{"formula": "Rh2Si", "space_group": "Pnma", "property": "orbital make-up of the electronic states", "method": {"name": "r²SCAN, with Löwdin's projections of the states", "program": "our DFT code", "known_error": "In our tests on 61 crystals, our DFT code and VASP agreed within 0.05 eV on a centre and 1 point on a share nine times in ten, but another choice of orbitals often changes a share by 10 to 60% of itself, and typically moves a centre by 0.1 eV, or by 0.3 for an early metal's d and 0.7 for a metal's p."}, "notes": ["Our DFT code projects the states on free atoms' orbitals, made orthogonal by Löwdin's method, and our own script averages over energy, so counts and shares are approximate.", "A shell's centre is the mean energy of the middle 80% of its filled states, over all its element's atoms, and its marks are the means around their 10% and 90% points. Its count includes its share of the bonds, so a formally empty shell has one too.", "Energies are from the Fermi level, and states are counted down to −12 eV, or −17 for Si 3p. A shell may have gaps between its marks, so its centre is a mean and needn't be a level. Weight in a distant band can pull a mark far out, and the centre too.", "Densities of states are of both spins, and are converged to about 5%, except beside narrow peaks and in dips. Those at the Fermi level are averaged over about 0.1 eV, so beside a steep edge they take in its tail.", "The rest of the states lies in shells that aren't named, such as most elements' outer s, or in no orbital, as between the atoms. Most metals' empty p shells aren't projected on, so their neighbours' counts and shares take in part of that weight."], "structure": {"cell": {"a": 5.455, "b": 3.922, "c": 7.364}, "sites": [["Rh", "4c", 0.0269, 0.25, 0.1962], ["Rh", "4c", 0.1588, 0.25, 0.5697], ["Si", "4c", 0.2233, 0.25, 0.8935]], "relaxed_in": "r²SCAN", "starting_structure": "a calculated one from the Materials Project"}, "values": {"filled_shells": {"Rh 4d": {"electrons_per_atom": 8.4, "centre_eV": -3.03, "lower_mark_eV": -5.7, "upper_mark_eV": -0.9}, "Si 3p": {"electrons_per_atom": 2.6, "centre_eV": -4.75, "lower_mark_eV": -6.6, "upper_mark_eV": -1.8}}, "states_at_the_fermi_level_per_eV_per_atom": 0.75, "mean_states_per_eV_per_atom_in_ranges_from_the_fermi_level": {"−1.5 to 0 eV": 0.89, "−0.3 to 0 eV": 0.58, "0 to 0.3 eV": 0.71, "0 to 1.5 eV": 0.39}, "shares_at_the_fermi_level_percent": {"Rh 4d": 88, "Si 3p": 7, "the rest": 5}, "states_at_the_fermi_level_per_eV_per_atom_of_its_element": {"Rh 4d": 0.98, "Si 3p": 0.16}}, "ground_state": {"method": "r²SCAN", "program": "our DFT code", "energy_above_hull_meV_per_atom": 0, "magnetic_order": "none"}, "notes_on_the_results": {"notes": ["Within 1.5 eV of the Fermi level the density of states, per eV and atom and averaged over about 0.1 eV, is highest (1.32) at −1.15 eV. Within 1.5 eV of the Fermi level it is lowest (0.19) at +1.30 eV."]}, "run_times": {"this_property": ["Our DFT code, r²SCAN single point with density of states (12 atoms, 315 k-points, 1,836-point k-mesh for the density of states): 22 s on 16 vCPUs (AMD EPYC)."]}}